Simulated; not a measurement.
{"formula": "K2Ca(CO3)2", "space_group": "R-3m", "property": "the elastic constants, and the bulk, shear and Young's moduli", "method": {"name": "small strains, starting from the crystal as relaxed in PBE+D3", "program": "our DFT code", "run_in": "PBE+D3", "as_run": ["Our DFT code strained the relaxed crystal, in PBE+D3."], "by_quantity": ["bulk modulus: PBE+D3, Hill's mean"], "in_general": "The cell is strained slightly along each independent direction, its atoms are relaxed, and the elastic constants are read from the stresses, in the ground state's own method and magnetic order. The moduli are Hill's means for a dense polycrystal at 0 K. They say how a perfect crystal gives at first, and nothing of when it yields or breaks. Our DFT code, VASP or ABINIT gives the forces and stresses, and our own scripts fit the constants to them. Outside our DFT code they also relax the atoms, and they correct VASP's stress for its cutoff."}, "notes": ["Our DFT code strained the relaxed crystal, in PBE+D3."], "caution": "Some of these results are doubtful; see the notes after them.", "structure": {"cell": {"a": 5.404, "c": 18.083}, "sites": [["K", "6c", 0, 0, 0.2102], ["Ca", "3a", 0, 0, 0], ["C", "6c", 0, 0, 0.4119], ["O", "18h", 0.1384, 0.8616, 0.5876]], "relaxed_in": "PBE+D3", "starting_structure": "a measured one from the Crystallography Open Database"}, "values": {"bulk_modulus_in_GPa": 49, "shear_modulus_in_GPa": 23, "Young's_modulus_in_GPa": 59}, "notes_on_the_results": {"notes": ["Elastic constants in GPa (atoms relaxed under strains of about 1%, x along a and y in the plane of a and b): C₁₁ = 121, C₁₂ = 38.9, C₁₃ = 28.3, C₃₃ = 50.7, C₄₄ = 12.9, C₁₄ = −5.4.", "A polycrystal, by Hill's mean: bulk modulus 48.7 GPa, shear modulus 22.6 GPa, Young's modulus 58.7 GPa, Poisson's ratio 0.30. The crystal is so anisotropic that the mean is only a rough guide, since Reuss's and Voigt's bounds put the shear modulus between 18.8 and 26.4 GPa."]}, "run_times": {"this_calculation": ["Our DFT code, PBE+D3 relaxation in a fixed cell for the elastic constants, 4 runs (11 atoms, 162 k-points, 6 steps): 5 to 9 s each on 16 vCPUs, summing to 26 s.", "Our DFT code, PBE+D3 relaxation in a fixed cell for the elastic constants (11 atoms, 162 k-points, 1 step): 3 s on 4 vCPUs (AMD EPYC).", "Together these used 7.1 vCPU-minutes."]}}